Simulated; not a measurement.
{"formula": "Tb3Fe5O12", "space_group": "Ia-3d", "property": "the thermal expansion, the Grüneisen parameter, and the volume and bulk modulus when warm", "method": {"name": "quasi-harmonic phonons, starting from the crystal as relaxed in r²SCAN+U (U = 2.5 eV on Fe)", "program": "The DFT code; the learned potential PET-OMat", "settings": {"functional": "PBEsol", "axes": false}, "run_in": "PBEsol", "by_quantity": ["bulk modulus: PBEsol, Reuss's bound at 300 K, on the crystal relaxed again in that", "Grüneisen parameter, linear thermal expansion: PBEsol, quasi-harmonic to first order, at 300 K, on the crystal relaxed again in that", "heat capacity: PBEsol, quasi-harmonic to first order, at constant pressure, with the electrons' part, if any, at 300 K, on the crystal relaxed again in that", "mean linear thermal expansion: PBEsol, quasi-harmonic to first order, on the crystal relaxed again in that"], "in_general": "Phonons at a few wavevectors are calculated with the crystal pulled and pushed, after relaxing it in the chosen functional. Grüneisen's relation gives the expansion, at the volume of 0 K. Further anharmonicity and magnetic disorder are left out. For 50 simple crystals at 300 K, PBEsol and r²SCAN were typically 5–10% off measurement, and one time in ten a quarter off (Adachi, 2009; Corruccini and Gniewek, 1961; others). The DFT code gives the forces and stresses. Our own scripts take the compliance and the phonons by finite differences, and sum over the modes. Learned potentials, on structures that they relaxed, usually guide the choice of wavevectors and swelling.", "caveats": ["Learned potentials only chose its wavevectors and screened its stability.", "This first-order formula was chosen here over the full quasi-harmonic one because it matched measured expansions better, and this crystal may have been among those compared.", "Our PAW files hold the 4f electrons of Tb in the core, as those of a trivalent ion, so its 4f moments and levels are left out unless a method treats that shell by name."]}, "values": {"mean_linear_thermal_expansion_at_300_K_by_PBEsol_in_10⁻⁶/K": 8.6, "mean_linear_thermal_expansion_from_300_to_1000_K_by_PBEsol_in_10⁻⁶/K": 9.8, "mean_Grüneisen_parameter_at_300_K_by_PBEsol": 1.42, "thermal_pressure_coefficient_at_300_K_by_PBEsol_in_MPa/K": 4.07, "Reuss_bulk_modulus_at_300_K_by_PBEsol_in_GPa": "155.9 (and 162.8 at 0 K without vibrations)", "heat_capacity_at_constant_pressure_at_300_K_by_PBEsol_in_J/(K·mol_of_atoms)": 20.3, "volume_at_300_K_with_vibrations_by_PBEsol_in_Å³_per_atom": "11.67 (and 11.54 without them)", "mean_linear_thermal_expansion_at_300_K_in_the_full_quasi-harmonic_approximation_by_PBEsol_in_10⁻⁶/K": 8.9, "share_of_the_positive_part_of_the_expansion_at_300_K_that_modes_with_a_negative_Grüneisen_parameter_cancel_by_PBEsol_in_%": 0}, "structure": {"cell": {"a": 12.414}, "sites": [["Tb", "24c", 0.125, 0, 0.25], ["Fe", "16a", 0, 0, 0], ["Fe", "24d", 0.375, 0, 0.25], ["O", "96h", 0.0272, 0.0567, 0.6505]], "relaxed_in": "r²SCAN+U (U = 2.5 eV on Fe)", "starting_structure": "a measured one from the Crystallography Open Database"}, "notes_on_the_results": {"notes": ["Thermal expansion, quasi-harmonic to first order, in the DFT code with PBEsol, after relaxing the crystal again in that method, to 11.54 Å³ per atom. Its largest moment there is 3.43 μB, where r²SCAN+U gave 3.98. The phonons are frozen waves at one special wavevector, in a supercell of 160 atoms, with the crystal pulled and pushed by up to 0.8%. The wavevectors were chosen by the learned potential PET-OMat, which gives 9.0 × 10⁻⁶/K for the mean coefficient, on a structure that the potential relaxed and DFT didn't. In our tests on smaller cells such a set typically missed a denser one's mean coefficient by 1%, and one time in ten by 4%.", "At 300 K the mean linear coefficient is 8.6 × 10⁻⁶/K. The mean coefficient is 3.8 at 100 K, 7.0 at 200 K, 9.3 at 400 K, 9.7 at 500 K, 10.1 at 700 K, 10.3 at 1000 K and 10.4 at 1300 K, and averages 9.8 from 300 to 1000 K. The modes and the stiffness are kept as at 0 K, so a real crystal's coefficient usually rises further when hot.", "At 300 K the coefficient is the mean Grüneisen parameter, 1.42, times the heat capacity, 2.86 J/(K cm³), over three times the bulk modulus, 158.6 GPa by Reuss's bound, all at the volume that zero-point motion gives at 0 K. The first two multiply to the thermal pressure coefficient, by which the pressure rises at fixed volume: 4.07 MPa/K. The full quasi-harmonic approximation, which lets the crystal soften as it swells and here, as a simplification, takes each frequency as a straight line in the strain, gives 8.9 × 10⁻⁶/K, and in insulators tends to overshoot.", "The lowest third of the modes, at 140 cm⁻¹ on average and with 43% of their kinetic energy on Fe, have a Grüneisen parameter of 1.48, and add 3.6 × 10⁻⁶/K to the mean coefficient. For the middle third (296 cm⁻¹, 75% on O) those are 1.51 and 3.2, and for the highest (526 cm⁻¹, 89% on O) 1.19 and 1.8. In our test, a finer set of wavevectors typically moved such a parameter by under 0.1, but by up to 0.4, and a frequency by up to 6%. No mode at these wavevectors has a negative Grüneisen parameter.", "Zero-point motion changes the static crystal's volume by +0.69%, and warming to 300 K by a further +0.45%, which makes 11.67 Å³ per atom. That takes the bulk modulus from the static crystal's 162.8 GPa to 155.9. The heat capacity at 300 K is 20.0 J/(K·mol of atoms) at constant volume, and 20.3 at constant pressure.", "The calculated modes' frequencies follow, in cm⁻¹ at the volume of 0 K, with each one's Grüneisen parameter under an even pressure in brackets. At H: 2 × 71 (1.57), 4 × 71 (0.80), 6 × 71 (1.08), 4 × 95 (2.61), 6 × 97 (2.28), 4 × 111 (1.93), 6 × 118 (1.91), 6 × 129 (1.05), 6 × 135 (0.93), 2 × 137 (2.72), 2 × 157 (1.37), 4 × 158 (0.97), 6 × 170 (0.75), 6 × 175 (1.45), 2 × 186 (1.94), 6 × 209 (1.24), 2 × 214 (1.74), 6 × 220 (1.76), 4 × 231 (2.07), 6 × 238 (2.14), 6 × 247 (1.21), 2 × 262 (0.91), 4 × 262 (1.35), 6 × 266 (1.28), 6 × 278 (1.58), 4 × 296 (1.61), 6 × 299 (1.86), 6 × 304 (0.91), 2 × 307 (1.86), 6 × 314 (1.61), 2 × 330 (1.49), 6 × 332 (1.46), 6 × 354 (1.56), 4 × 356 (1.37), 6 × 379 (1.20), 6 × 395 (0.86), 4 × 398 (1.08), 6 × 405 (0.99), 2 × 413 (0.98), 6 × 438 (1.01), 6 × 460 (0.95), 4 × 535 (1.69), 4 × 547 (1.68), 6 × 559 (1.63), 6 × 574 (1.54), 6 × 593 (1.22), 2 × 611 (1.39), 6 × 616 (1.13), 2 × 632 (1.18), 6 × 643 (1.20), 6 × 661 (1.13).", "In DFT the crystal is stable at the wavevectors that were calculated, near the volume that zero-point motion gives it, and hasn't been tested elsewhere. It is stable throughout the zone in the learned potential PET-OMat, on a structure that the potential relaxed and DFT didn't. Left out are defects, melting and other changes of phase, and any anharmonicity beyond the modes' shift with strain. The spins keep their order at 0 K, so what its loss does to the volume, which makes Invar and other magnets shrink, is left out too."], "on_the_method": {"caveats": ["The wavevectors were chosen by the learned potential PET-OMat, which gives 9.0 × 10⁻⁶/K for the mean coefficient, on a structure that the potential relaxed and DFT didn't. In our tests on smaller cells such a set typically missed a denser one's mean coefficient by 1%, and one time in ten by 4%.", "For the middle third (296 cm⁻¹, 75% on O) those are 1.51 and 3.2, and for the highest (526 cm⁻¹, 89% on O) 1.19 and 1.8. In our test, a finer set of wavevectors typically moved such a parameter by under 0.1, but by up to 0.4, and a frequency by up to 6%."]}}, "run_times": {"this_calculation": ["PBEsol single point, 14 runs (80 atoms, spin-polarised): from 30 s (3×3×3 k-mesh) to 2.5 min (4×4×4 k-mesh) on 16 vCPUs, summing to 18 min.", "PBEsol single point, 12 runs (160 atoms, 36 k-points, spin-polarised): 53 min to 2.2 h each on 32 vCPUs, summing to 18 h.", "PBEsol relaxation (80 atoms, 3×3×3 k-mesh, spin-polarised, 5 steps): 3.2 min on 16 vCPUs (Intel Xeon).", "The learned potential PET-OMat, relaxation, and quasi-harmonic phonons in supercells (80-atom unit cell): 99 s on 16 vCPUs (Intel Xeon).", "Together these used 582 vCPU-hours."]}}